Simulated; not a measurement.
{"formula": "Cd2Si2AsP3", "space_group": "C2", "property": "point defect", "of": {"defect": "In on Cd's site"}, "method": {"name": "HSE06 supercell at one k-point, with the atoms held where r²SCAN left them after a search in PBEsol, and corrected for its size", "program": "VASP 6.6.1, with our DFT code for the band gap and the permittivities, and pydefect 0.10.1 for the correction", "known_error": "Twenty donors' levels were 0.13 eV from measured ones on average, but the eight deeper than 0.1 eV were 0.3 off and the worst 1.2."}, "notes": ["Charges from +1 to −1 were calculated, in a supercell of 48 atoms whose images lie 10.5 Å apart. There, at one mean-value k-point, away from Γ, VASP relaxed eleven defect structures with PBEsol, and then, with r²SCAN, the best at each charge that the defect held. A relaxation stops, often at its first step in the second functional, once it is predicted to gain under 4 meV more in the first or 8 meV in the second, and that gain is counted. One that runs out of steps may have up to 50 meV left. The size correction (after Kumagai and Oba) uses a static permittivity of 12.1 to 12.8 by axis.", "Only the nearest neighbours are listed, so longer bonds may be left out.", "A shallow level's depth isn't the hybrid's own, since the model takes its mass and permittivity from the study in r²SCAN.", "The remaining notes are on the crystal's structure and ground state.", "The gap in r²SCAN is typically 20 to 30% too narrow, by our tests."], "values": {"host_band_gap_eV": 1.91, "stable_charges": [1, 0], "transition_levels": [{"charges": "+1/0", "above_valence_band_eV": 1.88, "below_conduction_band_eV": 0.03, "kind": "shallow donor"}]}, "structure": {"cell": {"a": 12.007, "b": 5.73, "c": 5.77, "beta": 118.15}, "sites": [["Cd", "4c", 0.1289, 0, 0.8713], ["Si", "4c", 0.1271, 0.4871, 0.3822], ["As", "2a", 0, 0.7016, 0], ["P", "2b", 0, 0.2861, 0.5], ["P", "4c", 0.2497, 0.2394, 0.2969]], "relaxed_in": "r²SCAN", "starting_structure": "a calculated one from the Open Quantum Materials Database"}, "ground_state": {"method": "r²SCAN", "program": "our DFT code", "energy_above_hull_meV_per_atom": 3, "magnetic_order": "none"}, "notes_on_the_results": {"notes": ["VASP then ran HSE06 on three of the defect's structures and on the perfect cell, with the atoms held. Those are the states that were stable in r²SCAN or might become so, and the hybrid hasn't tested any other charge. The valence-band top is the perfect cell's highest level, moved by r²SCAN's step from its k-point to the true top, and the gap of 1.9 eV is HSE06's by our DFT code.", "As the Fermi level rises through the gap, the defect's charge goes from +1 to 0. (+1/0) is shallow: no deeper state of its electron was found, and a hydrogen-like model with a calculated band mass of 0.36 free-electron masses binds it by roughly 0.031 eV. No negative state was found to be stable in the gap (though the crossing (+1/−1) lies only 0.26 eV inside the conduction band).", "Counting from the valence-band top, the study from r²SCAN's energies, in the same gap, has (+1/0) shallow, about 0.031 eV from the conduction-band bottom by a hydrogen-like model.", "At a charge of +1, it has 3 P at 2.56 Å and 1 As at 2.62 Å, where Cd had 3 P at 2.57 Å and 1 As at 2.64 Å."]}, "run_times": {"this_property": ["Our DFT code, r²SCAN single point (8 atoms, 60 k-points): 8 s on 4 vCPUs (AMD EPYC).", "Our DFT code, HSE06 single point with band energies (8 atoms, 60 k-points, bands at 5 k-points): 96 s on 16 vCPUs (AMD EPYC).", "Our DFT code, r²SCAN single point with band energies (8 atoms, 5×5×5 k-mesh, bands at 4 k-points): 11 s on 4 vCPUs (AMD EPYC).", "Our DFT code, r²SCAN DFPT Γ-point phonons, permittivity and Born charges with their ground state (8 atoms, 96 k-points, further k-points of its own for the field's response): 45 s on 16 vCPUs (AMD EPYC).", "pydefect, finite-size charge corrections, 12 runs: 1 to 3 s each on 4 vCPUs, summing to 24 s.", "Its runs, timed or not, include those on the perfect crystal, and the semilocal search for the defect's structures."]}}